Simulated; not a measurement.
{"molecule": "SiCl2(NCO)", "what": "The cross section and rate for the ionisation of dichloro(isocyanato)silicon by electrons, with its polarisability, in the gas", "formula": "CCl2NOSi", "ligands": {"NCO": "isocyanato"}, "about": "Each species is calculated as one molecule in vacuum, in its lowest form found. Molecules are chosen to fill series, and some have never been made.", "series": ["The ions of MCl2(NCO), in the gas", "The ions of Si(NCO)X2, in the gas", "The ions of SiCl2X, in the gas", "The ions of SiClₙ(NCO), in the gas", "The ions of SiCl₃₋ₙ(NCO)ₙ, in the gas"], "method": {"structure": "The lowest form found of the neutral, a doublet, from starts that the learned potential OrbMol-v2 proposed. It was relaxed in ωB97X-D3(BJ), in PySCF.", "cross_section": "The binary-encounter-Bethe (BEB) model of Kim and Rudd (Phys. Rev. A 50, 3954), a formula with no fitted constant, on the binding and kinetic energies of Hartree–Fock orbitals from PySCF 2.15.1. Those are in def2-TZVP. The level with the largest share (94%) of the orbital that ωB97X-D3(BJ)'s ion lacks is moved to ωB97M-V's vertical ionisation energy, as is any that lies above that, and the others keep Hartree–Fock's energies, which are often too deep. The rates depend strongly on those levels, so they're rougher than the peak. It's the total over all the ions that a collision gives, but leaves out excitation followed by autoionisation. Orbitals of like energies are listed together. Atoms beyond Ne have that basis uncontracted, and SBKJC core potentials, after Huo and Kim (Chem. Phys. Lett. 319, 576). Ionisation from those cores is left out.", "on_G₀W₀'s_levels": "The same sum, on ωB97X-D3(BJ)'s orbitals in that basis, with their binding energies from PySCF's G₀W₀ (density-fitted, by analytic continuation), and with no level moved. Each estimates a band of the photoelectron spectrum, without spin–orbit coupling, though beyond about 20 eV a real band often breaks up into satellites. Levels that DFT puts deeper than 40 eV only keep DFT's energies, and are marked so. A level's make-up is Löwdin's, in the free atoms' orbitals. Each spin has levels of its own, which only roughly stand for the ion's multiplets.", "dipole_and_polarisability": "ωB97M-V without its VV10 term, in PySCF, with all electrons in x2c-TZVPPall and diffuse functions. The polarisability is the electronic part alone, from the dipole in small static fields."}, "checks_against_measurements": ["On 13 measured peak cross sections of main-group molecules (etchants, CO2 and halides of Si, Ga, Ge and Sn), BEB on Hartree–Fock's levels is off by a mean of 1.54 Å² (20.6%), and it misses the limits that were set beforehand (20% in values, 50% in their differences, and 85% of those with the right sign). Its mean signed error is -9.8%, and its largest is 3.71 Å². Its differences between related molecules are 38% off, and 10 of the 11 that are clearly not zero have the right sign. On those 13, BEB on G₀W₀'s levels is off by 22.7%, and misses the limits too. On 7 more (alcohols, oxides of nitrogen and C2H2), which are too few to judge, the two are off by 12.5% and 20.6%, or 16.1% and 19.5% with a rough value for SiMe4.", "The rates, and the cross sections away from the peak, aren't checked.", "On 240 measured photoelectron bands up to 20 eV, of 50 small closed-shell molecules with no metal (matched in order), G₀W₀ is off by a mean of 0.24 eV (1.6%) and at most 1.0 eV, which passes the limit of 3% that was set beforehand. On 58 measured first bands of closed shells, many with heavy atoms, G₀W₀ is off by a mean of 0.15 eV (1.3%) and at most 0.5 eV, which passes the limit of 3% that was set beforehand. Radicals' aren't checked.", "On 16 measured polarisabilities (of hydrides, halides, three metallocenes and OsO4), ωB97M-V is off by a mean of 0.31 Å³ (3.6%), which passes the limit of 6% that was set beforehand, as do its trends. It had no case like this one, so this counts as unchecked."], "vertical_ionisation_energy_eV": {"ωB97M-V": 8.85, "PBE0-D3(BJ)": 9.01, "r²SCAN-D4": 8.96, "B2GP-PLYP-D3(BJ)": 8.94, "CCSD(T)": 8.94}, "Hartree–Fock_orbitals_[binding_eV,kinetic_eV,electrons]": [[10.1, 24.6, 1, "moved to the ionisation energy"], [12.6, 39.0, 2], [13.0, 27.0, 2], [13.1, 43.0, 1], [13.4, 40.4, 1], [13.6, 30.7, 2], [13.8, 24.8, 2], [14.2, 26.5, 1], [14.9, 25.5, 1], [15.4, 25.6, 1], [15.8, 25.1, 1], [17.0, 24.3, 1], [17.7, 25.2, 1], [18.4, 45.6, 4], [20.4, 68.3, 2], [23.0, 42.9, 2], [30.2, 14.9, 2], [30.9, 14.0, 2], [34.8, 57.9, 2], [40.6, 75.3, 2], [311.1, 435.9, 2], [424.6, 601.7, 2], [561.5, 794.4, 2]], "BEB_cross_section_Å²": {"10 eV": 0.121, "12 eV": 0.329, "15 eV": 1.21, "20 eV": 3.77, "30 eV": 7.79, "50 eV": 11.3, "70 eV": 12.2, "100 eV": 12.0, "200 eV": 9.68, "500 eV": 5.73, "1000 eV": 3.48}, "its_peak": {"eV": 78, "Å²": 12.3}, "BEB_rate_coefficient_for_Maxwellian_electrons_m³_per_s": {"kT = 2 eV": {"value": 2.3e-16, "with_the_methods'_highest_and_lowest_ionisation_energies": [2.1e-16, 2.3e-16]}, "kT = 3 eV": {"value": 1.9e-15, "with_the_methods'_highest_and_lowest_ionisation_energies": [1.9e-15, 1.9e-15]}, "kT = 5 eV": {"value": 1.4e-14, "with_the_methods'_highest_and_lowest_ionisation_energies": [1.3e-14, 1.4e-14]}, "kT = 10 eV": {"value": 7.7e-14, "with_the_methods'_highest_and_lowest_ionisation_energies": [7.6e-14, 7.7e-14]}}, "on_G₀W₀'s_levels": {"G₀W₀_levels_[binding_eV,kinetic_eV,electrons,make-up]": [[9.3, 25.3, 1, "32% Si 3p, 26% Cl 3p"], [11.8, 43.9, 2, "40% Cl 3p, 36% N 2p"], [12.2, 47.0, 1, "45% N 2p, 29% O 2p"], [12.3, 26.9, 2, "90% Cl 3p"], [12.4, 44.9, 1, "38% N 2p, 30% Cl 3p"], [12.8, 29.7, 2, "76% Cl 3p"], [13.0, 24.9, 2, "90% Cl 3p"], [13.4, 25.0, 1, "70% Cl 3p"], [13.8, 24.6, 1, "59% Cl 3p, 21% Si 3p"], [14.7, 25.4, 2, "73% Cl 3p"], [15.9, 27.0, 1, "58% Cl 3p"], [16.3, 28.8, 1, "49% Cl 3p"], [16.7, 44.6, 4, "37% O 2p, 36% C 2p"], [17.9, 70.1, 2, "66% O 2p, 21% O 2s"], [20.5, 40.1, 2, "50% N 2p"], [25.6, 15.0, 2, "86% Cl 3s"], [26.3, 14.4, 2, "77% Cl 3s"], [29.7, 59.0, 2, "46% N 2s, 26% C 2p"], [34.6, 76.5, 2, "55% O 2s"], [284.1, 435.2, 2, "99% C 1s", "DFT's"], [393.3, 601.2, 2, "99% N 1s", "DFT's"], [524.8, 793.7, 2, "100% O 1s", "DFT's"]], "BEB_cross_section_Å²": {"10 eV": 0.0631, "12 eV": 0.264, "15 eV": 1.59, "20 eV": 4.64, "30 eV": 9.13, "50 eV": 13.0, "70 eV": 13.8, "100 eV": 13.5, "200 eV": 10.7, "500 eV": 6.3, "1000 eV": 3.82}, "its_peak": {"eV": 75, "Å²": 13.8}, "BEB_rate_coefficient_for_Maxwellian_electrons_m³_per_s": {"kT = 2 eV": 2.5e-16, "kT = 3 eV": 2.3e-15, "kT = 5 eV": 1.6e-14, "kT = 10 eV": 9e-14}, "agreement": "Its first level, at 9.30 eV, is 5% above ωB97M-V's vertical ionisation energy. Its peak is 13% above that on Hartree–Fock's levels, and its rate at kT = 3 eV is 17% above theirs."}, "in_ωB97M-V": {"dipole_moment_D": 0.81, "mean_polarisability_Å³": 11.6}, "atoms_in_ωB97X-D3(BJ)_Å": "Si 0.000 0.000 0.000; Cl 1.033 0.698 1.615; Cl -0.846 1.570 -0.990; O 1.940 -2.687 -2.143; C 1.508 -1.758 -1.595; N 1.096 -0.768 -1.052", "run_times": ["ωB97X-D3(BJ) relaxations of a neutral species, with its vibrations, and its single points in four functionals and with spin–orbit coupling, and its ions at that structure, its Hartree–Fock orbitals and its dipole in small fields, in PySCF (6 atoms): 749 s on 4 vCPUs (AMD EPYC).", "ωB97X-D3(BJ) single points of a neutral and its cation, with the neutral's Hartree–Fock orbitals and G0W0 levels, in PySCF (6 atoms): 115 s on 4 vCPUs (AMD EPYC)."]}